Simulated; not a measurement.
{"formula": "LiAc4PtO8", "space_group": "Cmmm", "property": "band gap", "method": {"name": "HSE06, without phonons or spin–orbit coupling", "program": "dft", "known_error": "In our one test on a magnet of a 4d or 5d metal HSE06's gap was about 2 eV wider than the measured one, and in 44 magnetic insulators of 3d metals it missed by 0.7 eV on average."}, "notes": ["Whether the gap is direct is judged in the zone of the magnetic cell, which is twice as large as the crystal's primitive cell and folds its bands.", "Spin–orbit coupling, which is left out, may change this gap.", "The remaining notes are on the crystal's structure and ground state.", "The magnetic orders were compared without spin–orbit coupling, which is strong on Pt, and can change which is lowest.", "r²SCAN can choose the wrong magnetic order, or give one to a crystal that really has none."], "caution": "Some of these results are doubtful; see the notes after them.", "values": {"band_gap_eV": 1.61, "gap_type": "indirect", "least_direct_gap_eV": 1.65, "band_gap_with_spin_orbit_eV": null, "sizes_of_the_largest_moments_within_atomic_spheres_μB": {"Pt": 0.44}}, "structure": {"cell": {"a": 5.857, "b": 13.137, "c": 5.861}, "sites": [["Li", "2a", 0, 0, 0], ["Pt", "2c", 0.5, 0, 0.5], ["Ac", "4i", 0, 0.3524, 0], ["Ac", "4j", 0, 0.1488, 0.5], ["O", "8m", 0.25, 0.25, 0.2482], ["O", "8o", 0.2578, 0, 0.2583]], "relaxed_in": "r²SCAN", "starting_structure": "a guess, made by putting other elements into another crystal's structure, and relaxing or resizing it with learned potentials"}, "ground_state": {"method": "r²SCAN", "program": "dft", "energy_above_hull_meV_per_atom": 0, "band_gap_eV": 0.46, "band_gap_with_spin_orbit_eV": 0.34, "magnetic_order": "antiferromagnetic"}, "notes_on_the_results": {"notes": ["HSE06 can hold up moments and open a false gap in a compound of a 4d or 5d metal that is really a metal, as many ruthenates and molybdates are.", "HSE06 with spin–orbit coupling isn't set up here for magnets. The change that the coupling makes in r²SCAN would leave a gap of 1.49 eV, but what it does to this partly filled shell there needn't hold in HSE06.", "The remaining notes are on the crystal's structure and ground state.", "The ground state's band edges weren't searched for again with spin–orbit coupling, so its gap with that may be too wide."]}, "run_times": {"this_property": ["HSE06 single point with band energies (28 atoms, 12 k-points, bands at 3 k-points, spin-polarised): 1.8 min on 32 vCPUs (Intel Xeon)."]}}